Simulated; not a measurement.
{"film": "amorphous In–Ga oxide (In:Ga = 1:1)", "defect": "one H in an oxygen vacancy", "series": "Single H atoms in oxygen vacancies in amorphous In–Ga oxide (In:Ga = 1:1), from site to site", "method": "Plane-wave PAW DFT in our DFT code, at the one k-point (¼, ¼, ¼) and at the film's own fixed lattice. r²SCAN found the structures, with the middle of a smooth cutoff at 330 eV in the searches and then at 540 eV. HSE06, DD-PBE0 and HISS are single points at those structures, at 510 eV. DD-PBE0 has 1/ε∞ = 0.275 of exact exchange, by the film's calculated ε∞, and HISS is a double range-separated hybrid. An even number of electrons was relaxed without spin, and then tested for a lower magnetic state in r²SCAN, but in the hybrids only at saddles with a narrow gap. \"HSE06, relaxed\" is no single point, but has each structure converged again in HSE06. At each charge DFT relaxed starting structures about the site, and for a full shell that stayed there a learned potential proposed more. The lowest form at the site was taken, which needn't be the lowest in the cell. Where hops were searched, it then settled, step by step, into any lower minimum that it reaches with its electrons kept, either over less than 0.2 eV or, if that minimum is no hop away, by a way no higher than its lowest hop. Values are for the settled form unless they say otherwise. Only forms with the H on metal were searched, and a hydroxyl beside trapped electrons may lie lower. Further electrons count as the defect's if a metal within 4.2 Å of the H has a good share of them, so their trap may be a new bond beside it. Some starts at −1 moved metals or an O by 1 to 3 Å to make room for one, and how fast such a form arises is unknown. The learned potential followed up only the first round of those starts, and only where that gave a new or lower form. A formation energy has the Fermi level at the conduction edge, counts O from ½O₂ and H from ½H₂ at rest, and has Kumagai and Oba's correction for a charge's images. A level (q/q′) is the Fermi level at which those charges tie. Levels are counted from the same method's conduction edge in the perfect cell, with its atoms at rest, so a negative one is in the gap and a positive one in the band. That edge is at Γ, from a 2×2×2 mesh. Electrons that spread over more than a quarter of the atoms are the band's, and give no value. Atoms' shares and charges, lengths and harmonic wavenumbers are r²SCAN's. A free energy adds the ideal gas and three modes for each atom that comes or goes, and no other change in the film's vibrations or edges. To see whether the glass itself had relaxed, each full shell's form was undone, with any missing O put back in the best of up to 25 holes. A form one hop away wasn't, and may include such a gain. It's the end of one of the lowest few hops, and others may end lower. In, Ga and Zn count as bonded to O within 2.65, 2.35 and 2.5 Å, and to H within 2.45, 2.2 and 2.25. A bond to O is broken or made if it passes that by 0.15 Å on both sides. Coordinates are in Å from the O, the vacant site, the H or the middle of two H.", "film's_making": "The film is modelled by 8 cubic, periodic and stoichiometric cells of 180 atoms, with no surface and no hydrogen of their own. A learned potential cooled each from a melt, at 10 K/ps from 1,900 to 700 K, at no pressure. r²SCAN relaxed the cells to zero pressure, though a cube keeps a shear stress of about 1 GPa, and aged them: it put a vacancy (neutral, and +2) or a proton at each O, or a hydride beside each metal atom, relaxed, undid that and relaxed again, and kept any form that was over 0.04 eV lower with no O–O or metal–metal bond. A wider search can still find lower ones. A sputtered or ALD film isn't made so, and its structure may differ.", "known_errors": "At 34 sites r²SCAN's search was repeated with twice the effort and another seed. Of their 60 forms, 49 kept their energy within 0.05 eV. Seven came out lower, by up to 0.4 eV (about 30% of r²SCAN's gap), and four higher, by up to 0.75. Forms in five compositions were relaxed again in cells eight times as large, in r²SCAN at the lower cutoff and with no new search. Some bare vacancies then gave their electrons to the band, and fell by 0.4 to 1.5 eV (30% of r²SCAN's gap or more), so the small cell can hold forms that a film wouldn't. They were all three neutral ones whose filled level lay within 0.3 eV of the conduction edge, three of 13 from there to 0.7, and seven of nine at +1 within 0.6, but none of 13 deeper forms. With electrons kept at the defect, 39 levels moved by 0.05 eV (root mean square; 4% of that gap), and 81 formation energies by 0.06, but 20 others, in which more than five atoms move over 0.5 Å, by 0.18 (15%). At the same structures, 16 r²SCAN levels differed in VASP by 0.04 eV, and 40 formation energies by 0.07 (root mean squares; 3 and 5% of the gap). From each method's conduction edge, 29 levels lay on average 0.57 eV higher in r²SCAN than in the RPA with G₀W₀'s edge, and 0.40 higher in HSE06 (19 and 14% of G₀W₀'s gap). DD-PBE0's and HISS's differed from the RPA's by 2 and 5% of it (root mean squares), though their gaps are 17% wider. Those tests were made before starts that rearrange the film were added at −1. With about twice the starts, that form's energy then stayed within 0.05 eV at 11 of 16 sites, fell at two, by up to 0.7 eV (about half of r²SCAN's gap), and rose at three, by up to 0.5. In cells eight times as large, 20 forms with two electrons trapped beside one H were relaxed again too. Five of the nine whose filled level lay over r²SCAN's conduction edge or within 0.3 eV of it gave them to the band, but none of 11 deeper ones. With their electrons kept, their levels moved by 0.05 eV (root mean square; 3% of r²SCAN's gap). ", "lab_check": "We found no measured thermodynamic level or formation energy of this defect in an amorphous film, so those and their trends with composition are unchecked. In crystalline ZnO, r²SCAN makes H on an O site a shallow donor, as is observed. Five of hydrogen's harmonic wavenumbers in crystalline ZnO and In₂O₃ were 5.3% from measured ones in r²SCAN (root mean square, with the stretches' anharmonicity taken out), which just misses our bar of 5%. This defect's two were 8% low and 5% high. HSE06's gap of amorphous InGaZnO₄ is 21% under measured ones, and DD-PBE0's and HISS's are 8 to 9% over.", "cell": {"atoms": "In36 Ga36 O108", "side_Å": 13.2, "film's_density_g/cm³": 6.02}, "site": "cell 3, site 111 (InGa2), an O that was chosen at random, apart from its cell's others", "that_O_in_the_perfect_film": {"its_metals_(and_how_many_O_each_has)": "Ga at 1.84 Å (4 O), Ga at 1.84 Å (4 O), In at 2.18 Å (6 O)", "Bader_charge_e": -1.32, "electron's_potential_energy_over_the_mean_at_O_eV": -0.13, "atoms_within_3.5_Å_xyz": "O 0.00 0.00 0.00; Ga -0.49 -1.71 0.47; Ga 0.39 0.63 -1.69; In -1.07 0.97 1.63; O -1.33 -1.05 2.12; O 2.18 0.03 -1.72; O -2.75 0.75 0.26; O -0.79 0.05 -2.96; O 0.89 2.40 -1.73; O 0.71 -2.61 1.49; O -1.51 -2.63 -0.71; O -1.25 2.89 0.55; O 0.45 1.47 2.94; O 2.65 2.15 0.69"}, "cell's_gap_eV": {"r²SCAN": 1.75, "HSE06": 2.8, "DD-PBE0": 3.75, "HISS": 3.79, "HSE06, relaxed": 2.83}, "calculated_static_permittivity_in_the_correction": 12.9, "charges": [{"charge": "+1", "starting_structures": "28", "hydrogen_is": "H on metal", "hydrogen": [{"nearest_O_Å": 2.645, "its_metals": "Ga at 1.62 Å (3 O), In at 2.01 Å (5 O)", "Bader_charge_e": -0.46}], "from_the_chosen_site_Å": 0.26, "film's_change": {"furthest_move": "O by 1.25 Å", "move_over_0.5_Å": "7 O and 4 Ga", "bonds_broken": "2 In–O and 4 Ga–O", "bonds_made": "1 In–O and 2 Ga–O"}, "atoms_within_3.5_Å_xyz": "H 0.00 0.00 0.00; Ga 0.42 0.45 -1.50; In -1.10 0.69 1.53; O 2.17 -0.27 -1.49; O -2.66 0.51 0.07; O -1.41 -1.33 1.96; O 1.03 2.17 -1.55; O -0.78 -0.12 -2.76; O 0.52 1.68 2.40; Ga -0.81 -2.74 0.87; O -1.26 2.70 0.44; In 0.88 3.08 0.33; O -1.45 -2.88 -0.80; O 0.82 -2.86 1.66", "H's_wavenumbers_cm⁻¹": [1775, 825, 624], "formation_energy_eV": {"r²SCAN": 3.6, "HSE06": 3.55, "DD-PBE0": 3.94, "HISS": 4.02, "HSE06, relaxed": 3.59}, "of_which_the_images'_correction_in_r²SCAN_eV": 0.07, "a_lower_form_one_hop_away": {"hop": "from H on metal to a hydroxyl", "barrier_in_r²SCAN_eV": 1.4, "formation_energy_eV": {"r²SCAN": 3.03, "HSE06": 3.0, "DD-PBE0": 3.45, "HISS": 3.79, "HSE06, relaxed": 3.04}}, "to_add_for_a_free_energy_eV": {"note": "Those two gases can't be in equilibrium together. In H₂, water sets a far lower potential for O, which wasn't calculated."}}, {"charge": "0", "starting_structures": "10, of which 9 gave electrons to the conduction band", "hydrogen_is": "H on metal", "hydrogen": [{"nearest_O_Å": 2.569, "its_metals": "Ga at 1.61 Å (3 O), In at 2.07 Å (5 O)", "Bader_charge_e": -0.46}], "trapped_electrons": {"of_the_highest_filled_level": "Ga with 3 O has 39% (and gains 0.57 e)"}, "from_the_chosen_site_Å": 0.36, "film's_change": {"furthest_move": "Ga by 2.67 Å", "move_over_0.5_Å": "2 Ga, 3 O and 1 In", "bonds_broken": "2 In–O and 3 Ga–O", "bonds_made": "4 Ga–O"}, "trapped_electrons'_Kohn–Sham_level_eV": {"r²SCAN": -0.11, "HSE06": -0.55, "DD-PBE0": -1.4, "HISS": -1.14, "HSE06, relaxed": -0.58}, "formation_energy_eV": {"r²SCAN": 5.27, "HSE06": 5.16, "DD-PBE0": 5.21, "HISS": 5.53, "HSE06, relaxed": 5.17}}, {"charge": "−1", "starting_structures": "66, of which 30 gave electrons to the conduction band, 2 went to another place or bonding and 4 trapped their charge elsewhere in the film", "hydrogen_is": "H on metal", "hydrogen": [{"nearest_O_Å": 2.463, "its_metals": "In at 1.84 Å (5 O), In at 1.99 Å (5 O)", "Bader_charge_e": -0.47}], "trapped_electrons": {"of_the_highest_filled_level": "Ga with 3 O has 20% (and gains 0.70 e), Ga with 3 O has 14% (and gains 0.51 e)", "closest_of_those_metals": "Ga–Ga at 2.58 Å, against 3.30 in the perfect film"}, "from_the_chosen_site_Å": 1.63, "film's_change": {"furthest_move": "Ga by 0.39 Å"}, "atoms_within_3.5_Å_xyz": "H 0.00 0.00 0.00; In -1.48 -0.33 1.05; In 0.22 1.88 -0.60; Ga -0.16 -1.04 -2.16; O 2.36 0.69 0.10; O -1.92 1.63 -0.07; O 0.36 0.78 -2.37; O 0.01 -0.08 2.55; In 1.83 0.77 2.24; Ga -0.85 -2.92 -0.52; O 1.72 -1.47 -2.26; O -3.09 -0.67 -0.50; Ga 2.90 -0.29 -1.35; O 1.26 2.72 1.20; O -1.77 -2.37 1.32", "H's_wavenumbers_cm⁻¹": [1492, 997, 684], "trapped_electrons'_Kohn–Sham_level_eV": {"r²SCAN": -0.65, "HSE06": -1.29, "DD-PBE0": -2.16, "HISS": -1.92, "HSE06, relaxed": -1.33}, "formation_energy_eV": {"r²SCAN": 5.34, "HSE06": 5.04, "DD-PBE0": 4.7, "HISS": 5.18, "HSE06, relaxed": 4.97}, "of_which_the_images'_correction_in_r²SCAN_eV": 0.1, "to_add_for_a_free_energy_eV": {"note": "Those two gases can't be in equilibrium together. In H₂, water sets a far lower potential for O, which wasn't calculated."}}], "level_(+1/−1)_from_the_conduction_edge_eV": {"r²SCAN": 0.87, "HSE06": 0.74, "DD-PBE0": 0.38, "HISS": 0.58, "HSE06, relaxed": 0.69}, "that_level_with_the_lower_forms_one_hop_away_eV": {"r²SCAN": 1.15, "HSE06": 1.02, "DD-PBE0": 0.62, "HISS": 0.7, "HSE06, relaxed": 0.96}, "stable_charge_at_the_conduction_edge,_before_any_hop": {"r²SCAN": "+1", "HSE06": "+1", "DD-PBE0": "+1", "HISS": "+1", "HSE06, relaxed": "+1"}, "those_methods_agree_on_it": true, "formation_energy_of_this_site's_vacancy_with_no_H,_before_any_settling_elsewhere,_by_charge_eV": {"+2": {"r²SCAN": 3.59, "HSE06": 3.71, "DD-PBE0": 4.5, "HISS": 4.59, "HSE06, relaxed": 3.78}, "0": {"r²SCAN": 4.1, "HSE06": 3.99, "DD-PBE0": 4.06, "HISS": 4.52, "HSE06, relaxed": 4.0}}, "energy_of_filling_it_from_H₂,_for_each_H,_with_electrons_at_the_conduction_edge_eV": {"from charge 0 to +1": {"r²SCAN": -0.5, "HSE06": -0.44, "DD-PBE0": -0.13, "HISS": -0.5, "HSE06, relaxed": -0.42}, "from charge +2 to +1": {"r²SCAN": 0.01, "HSE06": -0.16, "DD-PBE0": -0.56, "HISS": -0.57, "HSE06, relaxed": -0.19}}, "notes": ["At charge +1, the film doesn't go back once the defect is undone, but in r²SCAN stays 0.11 eV over where it began.", "At charge 0, in r²SCAN, HSE06 and relaxed HSE06, the highest filled level lies over the conduction edge or within 0.6 eV of it, so in a larger cell the band may take its electrons.", "At charge −1, a start whose charge was trapped further off, and so doesn't count as this defect's, lay 0.6 eV lower in the search."], "note_on_the_runs": "A run of rough relaxations has up to four, with the time of all and the steps of the longest.", "run_times": ["rough r²SCAN relaxations of a search, in our DFT code, 20 runs (180 atoms): 62 to 826 s each on 8 vCPUs (AMD EPYC).", "relaxations with a learned potential, and not DFT, 2 runs (180 atoms): 5 to 7 s each on one shared H100.", "rough r²SCAN relaxations of a search, in our DFT code, 27 runs (180 atoms): 137 to 2,916 s each on 4 vCPUs (AMD EPYC, Intel Xeon).", "r²SCAN relaxation and single point, in our DFT code, 4 runs (180 atoms): 260 to 1,019 s each on 8 vCPUs (AMD EPYC).", "single points in HSE06, DD-PBE0, HISS, with the search for lower states, in our DFT code, 2 runs (180 atoms): 44 to 52 s each on one H200.", "HSE06 relaxation and single point, in our DFT code, 3 runs (180 atoms): 24 to 47 s each on one H100.", "r²SCAN force constants by finite differences, in our DFT code, 3 runs (180 atoms): 275 to 475 s each on 8 vCPUs (AMD EPYC, Intel Xeon).", "single points in HSE06, DD-PBE0, HISS, with the search for lower states, in our DFT code, 2 runs (180 atoms): 41 to 104 s each on one H100.", "the molecule O₂ in each method, in our DFT code (2 atoms): 256 s on 8 vCPUs (AMD EPYC).", "the molecule H₂ in each method, in our DFT code (2 atoms): 149 s on 8 vCPUs (AMD EPYC).", "r²SCAN relaxation and single point, in our DFT code (180 atoms): 14 s on one H200.", "HSE06 relaxation and single point, in our DFT code (180 atoms): 23 s on one H200.", "single points in r²SCAN, HSE06, DD-PBE0, HISS, with the search for lower states, in our DFT code (180 atoms): 140 s on one H200.", "single points in HSE06, with the search for lower states, in our DFT code (180 atoms): 39 s on one H200."]}